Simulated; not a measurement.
{"formula": "CaAu8Ga2", "space_group": "C2/m", "property": "relaxed structure and formation energy", "method": {"name": "r²SCAN", "program": "dft", "known_error": "On alloys and other crystals with few anions or none in our tests, it missed measured formation enthalpies by 0.05 eV per atom and volumes by 1.5% on average. Its competing phases and elements may have used any of our builds. Put on one zero, their energies agreed within 0.13 meV per atom in nine of ten, but about one magnetic run in fifty ended in another state."}, "notes": ["DFT took every step of the relaxation. No distortion of lower symmetry was looked for, except any that an order of spins or orbitals brings, so the crystal may be unstable against one.", "The values with spin–orbit coupling rest on a further run, with no atom moved. All the others leave it out.", "The hull is built from a list of measured and predicted phases of these elements, in the same method. Most of those were relaxed by a learned potential and then loosely by DFT, which in a few left the potential's cell as it was.", "In our tests the cohesive energies of 22 transition metals missed by 0.4 eV per atom on average, and a compound carries its elements' errors in proportion.", "The states at the Fermi level are averaged over about 0.1 eV.", "A label such as Au1 counts that element's sites, in the structure's order.", "The formation energy is relative to fcc Ca, fcc Au and α-Ga.", "Our list of phases has no other structure of this formula, so none was compared."], "caution": "Some of these results are doubtful; see the notes after them.", "values": {"formation_energy_eV_per_atom": -0.26, "energy_above_hull_meV_per_atom": 70, "cohesive_energy_eV_per_atom": 3.46, "band_gap_eV": 0.0, "states_at_fermi_level_per_eV_per_atom": 0.25, "unenhanced_sommerfeld_coefficient_mJ_per_K2_per_mol_of_atoms": 0.6, "density_g_per_cm3": 14.4, "volume_Å3_per_atom": 18.4, "magnetic_order": "none", "formation_energy_with_spin_orbit_eV_per_atom": -0.262, "band_gap_with_spin_orbit_eV": 0.0, "states_at_fermi_level_with_spin_orbit_per_eV_per_atom": 0.26, "dimensions_of_bonding": 3, "is_polar": false, "nearest_neighbours_Å": {"Au–Ga": 2.61, "Ca–Au": 3.01}, "neighbours": {"Ca": "12 Au at 3.01 to 3.27 Å and 2 Ca at 3.65 Å", "Au1": "2 Ga at 2.65 Å, 6 Au (2 at 2.82, 2 at 2.84 and 2 at 2.98 Å) and 1 Ca at 3.04 Å", "Au2": "3 Ga (1 at 2.61 and 2 at 2.93 Å), 6 Au (2 at 2.82, 2 at 2.91 and 2 at 2.96 Å) and 1 Ca at 3.01 Å", "Au3": "3 Ga (2 at 2.70 and 1 at 2.80 Å), 4 Au (2 at 2.82 and 2 at 2.91 Å) and 2 Ca at 3.27 Å", "Au4": "1 Ga at 2.72 Å, 7 Au at 2.82 to 2.98 Å and 2 Ca at 3.06 Å", "Ga": "9 Au at 2.61 to 2.93 Å"}, "shortest_distances_of_other_pairs_Å": {"Ga–Ga": 3.65}, "lowest_mixture_of_other_formulas": [{"formula": "CaAu6", "space_group": "C2/c", "share_of_atoms": 0.467, "formation_energy_eV_per_atom": -0.388, "structure_is_from": "OQMD"}, {"formula": "Au3Ga2", "space_group": "Pnma", "share_of_atoms": 0.364, "formation_energy_eV_per_atom": -0.187, "structure_is_from": "Alexandria"}, {"formula": "Ca2Au9Ga3", "space_group": "C2/c", "share_of_atoms": 0.17, "formation_energy_eV_per_atom": -0.48, "structure_is_from": "Alexandria"}], "energy_above_that_mixture_meV_per_atom": 70, "lower_form_from_a_second_start": {"space_group": "C2/m", "cell": {"a": 14.291, "b": 4.143, "c": 7.909, "beta": 118.16}, "sites": [["Ca", "2a", 0, 0, 0], ["Au", "4i", 0.0991, 0, 0.4784], ["Au", "4i", 0.1835, 0, 0.8943], ["Au", "4i", 0.3322, 0, 0.6883], ["Au", "4i", 0.4611, 0, 0.2682], ["Ga", "4i", 0.2736, 0, 0.281]]}}, "structure": {"cell": {"a": 16.565, "b": 3.646, "c": 7.285, "beta": 113.07}, "sites": [["Ca", "2a", 0, 0, 0], ["Au", "4i", 0.0935, 0, 0.452], ["Au", "4i", 0.1747, 0, 0.9624], ["Au", "4i", 0.331, 0, 0.7308], ["Au", "4i", 0.4525, 0, 0.2802], ["Ga", "4i", 0.2967, 0, 0.322]], "relaxed_in": "r²SCAN", "before_relaxation": {"source": "a calculated one from the Alexandria database", "space_group": "C2/m", "cell": {"a": 16.709, "b": 3.627, "c": 7.456, "beta": 112.39}, "sites": [["Ca", "2a", 0, 0, 0], ["Au", "4i", 0.0949, 0, 0.4505], ["Au", "4i", 0.175, 0, 0.9557], ["Au", "4i", 0.3341, 0, 0.7423], ["Au", "4i", 0.4529, 0, 0.2835], ["Ga", "4i", 0.2945, 0, 0.3214]]}}, "notes_on_the_results": {"notes": ["Started from a learned potential's guess instead, DFT relaxes the crystal into another form, with space group C2/m and 18.76 Å³ per atom, which is 35 meV per atom lower, and which the energy above the hull doesn't count.", "Neighbours in that form: Ca has 12 Au at 3.11 to 3.36 Å and 2 Ga at 3.47 Å. Au1 has 9 Au at 2.80 to 3.27 Å, 2 Ga at 2.82 Å and 1 Ca at 3.36 Å. Au2 has 3 Ga (1 at 2.70 and 2 at 2.72 Å), 6 Au at 2.77 to 3.23 Å and 1 Ca at 3.11 Å. Au3 has 3 Ga (2 at 2.64 and 1 at 2.92 Å), 5 Au at 2.81 to 3.23 Å and 2 Ca at 3.25 Å. Au4 has 1 Ga at 2.73 Å, 8 Au (5 at 2.78 to 2.81 and 3 at 3.27 to 3.29 Å) and 2 Ca at 3.20 Å. Ga has 9 Au at 2.64 to 2.92 Å and 1 Ca at 3.47 Å.", "The other values and the later notes are of the crystal, and not of that form.", "No lower state came from starting with parallel spins."]}, "run_times": {"relaxation_and_ground_state": ["The learned potential PET-MAD, first guess at the structure, which DFT may not use (11 atoms): 20 s on 4 vCPUs (AMD EPYC).", "r²SCAN single point, 4 runs (11 atoms): from 14 s (160 k-points, light settings) to 16 s (60 k-points, spin-polarised) on 4 vCPUs (AMD EPYC), summing to 60 s.", "r²SCAN single point, 6 runs (11 atoms): from 6 s (160 k-points, spin-polarised, light settings) to 14 s (450 k-points) on 16 vCPUs (AMD EPYC), summing to 66 s.", "r²SCAN relaxation, 5 runs (11 atoms): from 9 s (80 k-points, 5 steps) to 36 s (450 k-points, 5 steps) on 16 vCPUs, summing to 1.7 min.", "r²SCAN single point with band energies (11 atoms, 240 k-points, bands at 296 k-points): 18 s on 16 vCPUs (AMD EPYC).", "r²SCAN single point with density of states (11 atoms, 96 k-points, 768-point k-mesh for the density of states): 14 s on 16 vCPUs (AMD EPYC).", "r²SCAN+SOC single point with density of states (11 atoms, 96 k-points, 768-point k-mesh for the density of states): 50 s on 16 vCPUs (AMD EPYC).", "Together these used 72 vCPU-minutes."]}}